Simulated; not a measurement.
{"formula": "CoAgSn4", "space_group": "C2/c", "property": "plasma frequency and Fermi velocity", "method": {"name": "r²SCAN", "program": "The DFT code and BoltzTraP2 26.3.1", "known_error": "In our tests on 28 metals, its plasma frequencies missed the measured ones by 13% in the median and were mostly too high, most of all in the magnets Fe and FeSn, at 1.7 and 2.6 times the measured."}, "notes": ["BoltzTraP2 interpolated the bands from 4418 irreducible k-points. The sums over the Fermi surface are at 300 K, without spin–orbit coupling. The plasma frequency is Drude's, unscreened. All electrons are taken to have one mean free path λ, which isn't calculated. Correlations that make electrons heavier are left out.", "These are the figures of the magnetic order that is given, and can change much with that order.", "The remaining notes are on the crystal's structure and ground state.", "r²SCAN puts the magnetic metals Cr, Fe and Co too low in energy beside many of their compounds, so one that has been made can seem unstable, most of all where that element is among its competing phases. r²SCAN puts grey tin, the reference for Sn, about 0.1 eV per atom too far below white tin, the metal (against the real difference in Mehl et al., arXiv:2010.07168). So a metal's formation energy can be about 0.1 eV too high for each Sn atom, as our fit to measured intermetallics also finds, with a wide scatter. That changes its energy above the hull only where elemental Sn is a competing phase.", "r²SCAN can give a metal moments that are too large, or that the real one lacks, and can choose the wrong order."], "caution": "The crystal's structure or ground state is in some doubt; see the notes after the results.", "structure": {"cell": {"a": 8.674, "b": 14.948, "c": 5.485, "beta": 128.13}, "sites": [["Co", "4e", 0, -0.0105, 0.25], ["Ag", "4e", 0, 0.3019, 0.25], ["Sn", "8f", 0.1335, 0.1447, 0.6188], ["Sn", "8f", 0.1912, 0.4409, 0.6961]], "relaxed_in": "r²SCAN", "starting_structure": "a calculated one from the Alexandria database"}, "values": {"plasma_frequency_eV": 3.67, "rms_fermi_velocity_1e5_m_per_s": 5.11, "resistivity_times_mean_free_path_1e-16_ohm_m2": 21.0, "lowest_plasma_frequency_eV": 3.05, "highest_plasma_frequency_eV": 4.2, "resistivity_times_mean_free_path_along_best_axis_1e-16_ohm_m2": 16.0, "resistivity_times_mean_free_path_along_worst_axis_1e-16_ohm_m2": 28.1, "spin_polarisation_of_current_percent": 27}, "ground_state": {"method": "r²SCAN", "program": "dft", "energy_above_hull_meV_per_atom": 149, "magnetic_order": "ferromagnetic", "kind_of_order_is_decided_in_this_method": false}, "notes_on_the_results": {"notes": ["The plasma frequency is 4.20 eV at 9° from the normal to the bc plane, 3.67 at 9° from c and 3.05 along b, with a root mean square of 3.67.", "The resistivity times λ is 16.0 × 10⁻¹⁶ Ω m² at 7° from the normal to the bc plane, 22.3 at 7° from c and 28.1 along b, with a harmonic mean of 21.0.", "The mean plasma frequency is 2.93 eV for the majority spin and 2.21 eV for the minority spin, which add in squares. In these sums the two spins have 0.19 and 0.26 states per eV and atom, with root-mean-square velocities of 6.26 and 4.06 × 10⁵ m/s. With one relaxation time, the current's spin polarisation is 27%, in favour of the majority spin.", "The remaining notes are on the crystal's structure and ground state.", "The crystal's relaxation moved far from the starting structure.", "The magnetic order is undecided, since the lowest states are too close to rank with confidence."]}, "run_times": {"this_property": ["r²SCAN single point with band energies, 17 runs (12 atoms, 320 k-points, spin-polarised): from 50 s to 2.3 min (both of those: bands at 631 k-points) on 16 vCPUs, summing to 25 min.", "BoltzTraP2, band interpolation and Boltzmann transport, 4 runs (12 atoms): from 9 s (12 bands, 92 irreducible k-points) to 18 s (13 bands, 1,573 irreducible k-points) on 4 vCPUs (AMD EPYC), summing to 50 s.", "BoltzTraP2, band interpolation and Boltzmann transport (12 atoms, 13 bands, 4,418 irreducible k-points): 70 s on 32 vCPUs (Intel Xeon).", "Together these used 7.4 vCPU-hours."]}}